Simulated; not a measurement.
{"formula": "Mg2CdSeS2", "space_group": "Cmc2_1", "property": "point defect", "of": {"defect": "Pm on Cd's site"}, "method": {"name": "r²SCAN+rVV10 supercell at one k-point, searched from several starting structures in PBEsol, corrected for its size, and set against HSE06's band edges, with the 4f electrons of Pm held in the core, as many as Pm³⁺ has", "program": "VASP 6.6.1, with our DFT code for the band edges and the permittivity, and pydefect 0.10.1 for the correction", "known_error": "This sort of defect wasn't checked systematically, but donors' levels deeper than 0.1 eV were 0.4 eV from measured ones on average, and anion vacancies' 0.6 eV; any level at which the 4f shell of Pm gains or loses an electron is missing, and so is any charge that needs one; formation energies were 0.5 eV off for Schottky and Frenkel pairs, nearly all in halides, and a like calculation of neutral oxygen vacancies was 0.8 eV off."}, "notes": ["Charges from +1 to −1 were calculated, in a supercell of 48 atoms whose images lie 9.7 Å apart. There, at one mean-value k-point, away from Γ, VASP relaxed twelve defect structures with PBEsol, and then, with r²SCAN+rVV10, the best at each charge that the defect held. A relaxation stops, often at its first step in the second functional, once it is predicted to gain under 4 meV more in the first or 8 meV in the second, and that gain is counted. One that runs out of steps may have up to 50 meV left. The size correction (after Kumagai and Oba) uses a static permittivity of 7.0 to 7.7 by axis.", "The 4f electrons of Pm are held in the core, so any band edge, level or trapping that they would bring is left out.", "This Pm has its usual valence at a charge of +1, so at −1 the last electrons may be trapped on the host's atoms beside it. Only the nearest neighbours are listed, so longer bonds may be left out. HSE06 often makes so wide a gap too narrow, by a few tenths of an eV or, in the widest, by over 2 eV, so levels may lie further from one edge or both than is given, and one just inside the true gap may be missed. The edges' error also passes into the formation energies of charged states, and of those with a shallow or localised carrier.", "The remaining notes are on the crystal's structure and ground state.", "The gap in r²SCAN+rVV10 is typically 20 to 30% too narrow, by our tests."], "caution": "Some of these results are doubtful; see the notes after them.", "values": {"host_band_gap_eV": 3.44, "stable_charges": [1, -1], "further_charges_may_be_stable": true, "transition_levels": [{"charges": "+1/-1", "above_valence_band_eV": 3.28, "below_conduction_band_eV": 0.16}], "formation_energy_with_fermi_level_at_valence_band_top_eV": {"+1": -1.26, "-1": 5.3}, "formation_energy_with_fermi_level_in_mid_gap_eV": 0.46, "growth_for_these_energies": {"favours_the_defect": "most", "chemical_potentials_from_elements_at_0_K_eV": {"Pm": -3.4, "Cd": 0.0}, "in_equilibrium_with": ["the phases into which the crystal would decompose, in its place", "elemental Cd", "solid CdSe from the Materials Project", "solid Pm₂Se₃ from the Materials Project"]}}, "structure": {"cell": {"a": 12.379, "b": 7.112, "c": 6.644}, "sites": [["Mg", "8b", 0.1739, 0.1601, 0], ["Cd", "4a", 0, 0.3201, 0.4829], ["Se", "4a", 0, 0.3205, 0.8823], ["S", "8b", 0.1735, 0.1604, 0.3684]], "relaxed_in": "r²SCAN+rVV10", "starting_structure": "a calculated one from the Alexandria database"}, "ground_state": {"method": "r²SCAN+rVV10", "program": "our DFT code", "energy_above_hull_meV_per_atom": 59, "magnetic_order": "none"}, "notes_on_the_results": {"notes": ["Aligned by the mean electrostatic potential, HSE06's valence-band top lies 0.37 eV below r²SCAN+rVV10's, and its conduction-band bottom 0.14 eV above r²SCAN+rVV10's, whose gap is 2.92 eV with the supercell's settings. Unless it is said below, a deep level stays put while those edges move, so its depth changes by that edge's shift.", "The level (+1/−1) is where those two charges cross, but the charge 0 may be stable between them, since the search for a trapped electron found only one that has at most a quarter of its orbital on any one atom, and whose depth this method can't give. Such a carrier can still be a small polaron that one atom shares with its neighbours. By r²SCAN or r²SCAN+rVV10, with the self-interaction taken out, most that we examined had over two thirds of their orbital on seven atoms. The charge of −1 may not be stable at all, since the state at a charge of 0 may lie lower.", "At a charge of +1, it has 2 S at 2.68 Å and 3 Se at 2.79 to 3.28 Å, where Cd had 2 S at 2.55 Å and 2 Se at 2.65 Å, and lies 0.4 Å off the site. At a charge of −1, it has 2 S at 2.73 Å and 4 Se at 2.87 to 3.21 Å, where Cd had 2 S at 2.55 Å and 2 Se at 2.65 Å, and lies 0.6 Å off the site, and one Se atom has moved 1.2 Å towards the defect's site.", "These energies put the crystal 59 meV per atom above its competing phases of other formulas, so it is taken as level with them, which narrows the chemical potentials' range or fixes them.", "These further numbers aren't settled. A state at a charge of 0 isn't counted, since a carrier might trap itself more deeply. If it is counted, then by r²SCAN+rVV10's own states, at +1, 0 and −1, (+1/0) lies 0.21 eV inside the conduction band. A carrier in a wide orbital is counted from its band edge there, and moves with it from r²SCAN to HSE06. The energy of an electron in a wide orbital depends on the cell. At its one k-point, the perfect crystal's lowest empty level lies 0.70 eV above the conduction-band bottom. At a charge of 0 the search for a trapped electron found one that is bound by 0.34 eV, but only 24% of it lies on its leading atom. The distortion that traps the electron costs 1.10 eV, so that its light would peak at 2.01 eV.", "With the Fermi level less than 1.26 eV above the valence-band top its energy is below zero, so it would form until it had pushed the Fermi level back. No growth is in equilibrium with so unstable a crystal. Its own atoms' chemical potentials are on average 0.06 eV higher than those that are used, and one element's may be many times that, which would shift the formation energies, but not the levels."]}, "run_times": {"this_property": ["Our DFT code, r²SCAN single point, 2 runs (12 atoms): 8 s (36 k-points) and 43 s (128 k-points) on 4 vCPUs.", "Our DFT code, r²SCAN single point with band energies, 3 runs (12 atoms): from 18 s (36 k-points, bands at 4 k-points) to 36 s (36 k-points, bands at 63 k-points) on 4 vCPUs (Intel Xeon), summing to 77 s.", "Our DFT code, HSE06 single point with band energies (12 atoms, 36 k-points, bands at 1 k-point): 70 s on 16 vCPUs (Intel Xeon).", "Our DFT code, r²SCAN DFPT Γ-point phonons, permittivity and Born charges with their ground state (12 atoms, 72 k-points, further k-points of its own for the field's response): 35 s on 16 vCPUs (AMD EPYC).", "pydefect, finite-size charge corrections, 18 runs: 2 to 4 s each on 4 vCPUs (AMD EPYC), summing to 43 s.", "Its runs, timed or not, include those on the perfect crystal, and any on an element, but not those behind its hull of competing phases."]}}